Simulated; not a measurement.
{"formula": "Na3Ca4(PO4)3(TeO3)", "space_group": "P6_3", "property": "electric field gradients and quadrupole couplings", "method": {"name": "r²SCAN", "program": "dft", "known_error": "In our tests on 74 crystals, 83 quadrupole couplings of various elements lay typically 10% from the measured ones, and within 25% four times in five, though small ones can be far off."}, "notes": ["The gradients are for atoms at rest. Vzz is the tensor's principal value of largest size. A coupling is the size of eQVzz/h, for the isotope's tabulated quadrupole moment Q (Stone, IAEA, INDC(NDS)-0833, 2021). A site's number counts its element's sites in the structure's order.", "Spin–orbit coupling is left out, which can move the gradients at and beside Te. In our tests it moved some heavy elements' by next to nothing, and Bi's in Bi₂Se₃ by over half.", "The remaining notes are on the crystal's structure and ground state.", "The gap in r²SCAN is typically 20 to 30% too narrow, by our tests."], "caution": "Some of these results are doubtful; see the notes after them.", "values": {"sites": {"Na": {"Vzz_1e21_V_per_m2": 1.14, "asymmetry": 0.66, "Vzz_axis": "at 73° to its shortest bond (to O)", "isotope": "23Na", "quadrupole_coupling_size_MHz": 2.88, "highest_NQR_line_MHz": 1.54}, "Ca1": {"Vzz_1e21_V_per_m2": -3.99, "asymmetry": 0.0, "isotope": "43Ca", "quadrupole_coupling_size_MHz": 3.94, "highest_NQR_line_MHz": 0.844}, "Ca2": {"Vzz_1e21_V_per_m2": -2.24, "asymmetry": 0.24, "isotope": "43Ca", "quadrupole_coupling_size_MHz": 2.21, "highest_NQR_line_MHz": 0.47}, "P": {"Vzz_1e21_V_per_m2": 1.27, "asymmetry": 0.91}, "Te": {"Vzz_1e21_V_per_m2": -46.7, "asymmetry": 0.0}, "O1": {"Vzz_1e21_V_per_m2": 8.1, "asymmetry": 0.02, "isotope": "17O", "quadrupole_coupling_size_MHz": 5.01, "highest_NQR_line_MHz": 1.5}, "O2": {"Vzz_1e21_V_per_m2": 7.96, "asymmetry": 0.19, "isotope": "17O", "quadrupole_coupling_size_MHz": 4.93, "highest_NQR_line_MHz": 1.47}, "O3": {"Vzz_1e21_V_per_m2": 7.74, "asymmetry": 0.12, "isotope": "17O", "quadrupole_coupling_size_MHz": 4.79, "highest_NQR_line_MHz": 1.43}, "O4": {"Vzz_1e21_V_per_m2": 10.9, "asymmetry": 0.05, "isotope": "17O", "quadrupole_coupling_size_MHz": 6.72, "highest_NQR_line_MHz": 2.02}, "O5": {"Vzz_1e21_V_per_m2": 7.85, "asymmetry": 0.11, "isotope": "17O", "quadrupole_coupling_size_MHz": 4.86, "highest_NQR_line_MHz": 1.45}}}, "structure": {"cell": {"a": 10.698, "c": 6.917}, "sites": [["Na", "6c", 0.1589, 0.3392, 0], ["Ca", "2a", 0, 0, 0.2679], ["Ca", "6c", 0.056, 0.5403, 0.7288], ["P", "6c", 0.1662, 0.8198, 0.4891], ["Te", "2b", "1/3", "2/3", 0.1727], ["O", "6c", 0.0598, 0.6634, 0.4302], ["O", "6c", 0.08, 0.9007, 0.5229], ["O", "6c", 0.0981, 0.3766, 0.3315], ["O", "6c", 0.161, 0.6157, 0.0404], ["O", "6c", 0.1903, 0.4261, 0.6788]], "relaxed_in": "r²SCAN", "starting_structure": "a calculated one from the Materials Cloud three-dimensional crystals database, as copied in the data set Massive Atomic Diversity"}, "ground_state": {"method": "r²SCAN", "program": "dft", "energy_above_hull_meV_per_atom": 0, "magnetic_order": "none"}, "notes_on_the_results": {"notes": ["Where the asymmetry is near 1, Vzz's sign and axis say little."]}, "run_times": {"this_property": ["r²SCAN single point with electric field gradients (52 atoms, 96 k-points): 34 s on 16 vCPUs (AMD EPYC)."]}}